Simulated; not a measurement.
{"formula": "CePtGa", "space_group": "Pnma", "property": "orbital make-up of the electronic states", "method": {"name": "r²SCAN, with Löwdin's projections of the states", "program": "our DFT code", "known_error": "In our tests on 61 crystals, our DFT code and VASP agreed within 0.05 eV on a centre and 1 point on a share nine times in ten, but another choice of orbitals often changes a share by 10 to 60% of itself, and typically moves a centre by 0.1 eV, or by 0.3 for an early metal's d and 0.7 for a metal's p."}, "notes": ["Our DFT code projects the states on free atoms' orbitals, made orthogonal by Löwdin's method, and our own script averages over energy, so counts and shares are approximate.", "A shell's centre is the mean energy of the middle 80% of its filled states, over all its element's atoms, and its marks are the means around their 10% and 90% points. Its count includes its share of the bonds, so a formally empty shell has one too.", "Energies are from the Fermi level, and states are counted down to −12 eV, or −17 for Ce 5d, Ga 4s and Ga 4p. A shell may have gaps between its marks, so its centre is a mean and needn't be a level. Weight in a distant band can pull a mark far out, and the centre too.", "Densities of states are of both spins, and are converged to about 5%, except beside narrow peaks and in dips. Those at the Fermi level are averaged over about 0.1 eV, so beside a steep edge they take in its tail.", "The rest of the states lies in shells that aren't named, such as most elements' outer s, or in no orbital, as between the atoms. Most metals' empty p shells aren't projected on, so their neighbours' counts and shares take in part of that weight.", "The d shell of Ce is wide enough to take in part of the neighbours' states, so its weight in the filled states and at the Fermi level can be too high.", "These states are calculated without spin–orbit coupling, which would split Ce 4f and Pt 5d.", "The remaining notes are on the crystal's structure and ground state.", "r²SCAN leaves the 4f electron of trivalent Ce at the Fermi level, which can make an insulator a metal. A partly filled 4f shell has several states in r²SCAN, and a calculation can end in one that is up to 0.1 eV per atom above the lowest.", "r²SCAN can give a metal moments that are too large, or that the real one lacks, and can choose the wrong order."], "caution": "The crystal's structure or ground state is in some doubt; see the notes after the results.", "values": {"filled_shells": {"Ce 5d": {"electrons_per_atom": 2.2, "centre_eV": -2.79, "lower_mark_eV": -6.4, "upper_mark_eV": -0.4}, "Ce 4f": {"electrons_per_atom": 1.2, "centre_eV": -0.31, "lower_mark_eV": -2.3, "upper_mark_eV": -0.1}, "Pt 5d": {"electrons_per_atom": 8.9, "centre_eV": -3.61, "lower_mark_eV": -4.7, "upper_mark_eV": -2.5}, "Ga 4s": {"electrons_per_atom": 1.2, "centre_eV": -6.47, "lower_mark_eV": -8.1, "upper_mark_eV": -1.9}, "Ga 4p": {"electrons_per_atom": 2.0, "centre_eV": -2.66, "lower_mark_eV": -5.2, "upper_mark_eV": -0.4}}, "states_at_the_fermi_level_per_eV_per_atom": 0.98, "mean_states_per_eV_per_atom_in_ranges_from_the_fermi_level": {"−1.5 to 0 eV": 0.72, "−0.3 to 0 eV": 1.38, "0 to 0.3 eV": 0.77, "0 to 1.5 eV": 1.61}, "shares_at_the_fermi_level_percent": {"Ce 4f": 57, "Ce 5d": 17, "Ga 4p": 15, "Pt 5d": 5, "Ga 4s": 1, "the rest": 5}, "states_at_the_fermi_level_per_eV_per_atom_of_its_element": {"Ce 5d": 0.51, "Ce 4f": 1.68, "Pt 5d": 0.14, "Ga 4s": 0.035, "Ga 4p": 0.43}}, "structure": {"cell": {"a": 7.143, "b": 4.497, "c": 7.752}, "sites": [["Ce", "4c", 0.0195, 0.25, 0.2], ["Pt", "4c", 0.2812, 0.25, 0.9045], ["Ga", "4c", 0.1692, 0.25, 0.5771]], "relaxed_in": "r²SCAN", "starting_structure": "a calculated one from the Materials Project"}, "ground_state": {"method": "r²SCAN", "program": "our DFT code", "energy_above_hull_meV_per_atom": 0, "magnetic_order": "ferromagnetic", "kind_of_order_is_decided_in_this_method": false}, "notes_on_the_results": {"notes": ["Within 1.5 eV of the Fermi level the density of states, per eV and atom and averaged over about 0.1 eV, is highest (4.88) at the upper end of that range. Within 1.5 eV of the Fermi level it is lowest (0.23) at −1.45 eV.", "The remaining notes are on the crystal's structure and ground state.", "Learned potentials relaxed some other structures of this formula and put them higher, and DFT didn't calculate them, so one may still be lower.", "The magnetic order is undecided, since the lowest states are too close to rank with confidence."]}, "run_times": {"this_property": ["Our DFT code, r²SCAN single point with density of states (12 atoms, 200 k-points, 1,215-point k-mesh for the density of states, spin-polarised): 2.0 min on 16 vCPUs (AMD EPYC)."]}}